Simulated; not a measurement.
{"formula": "MgTaNbO6", "space_group": "P-31c", "property": "spin–orbit splittings at the band edges", "method": {"name": "r²SCAN with spin–orbit coupling", "program": "dft", "known_error": "In our tests on 11 semiconductors with no atom heavier than tellurium, r²SCAN's split-off energies were typically 5% under the measured ones (in Carrier and Wei, arXiv:cond-mat/0403409), while its gaps are usually too narrow, and its spin splittings have had only one test against measurement (Sakano et al., arXiv:1205.3005)."}, "notes": ["The bands, and so the gap, were made self-consistent with spin–orbit coupling, with no atom moved.", "The crystal has an inversion, which with time reversal keeps every level twofold, so no band's spins are split.", "The remaining notes are on the crystal's structure and ground state.", "In a wide-gap oxide of Ti, V, Nb, Ta, Mo or W, the gap in r²SCAN is typically 0 to 15% below the measured edge of absorption, by our tests."], "caution": "The crystal's structure or ground state is in some doubt; see the notes after the results.", "values": {"r²SCAN_gap_without_the_coupling_eV": 3.77, "r²SCAN_gap_with_the_coupling_eV": 3.77, "valence_top_at": "Γ", "conduction_bottom_at": "M", "valence_spin_splitting_meV": 0, "valence_spin_splitting_coefficient_α_eV_Å": 0, "conduction_spin_splitting_meV": 0, "conduction_spin_splitting_coefficient_α_eV_Å": 0}, "structure": {"cell": {"a": 5.186, "c": 8.999}, "sites": [["Mg", "2b", 0, 0, 0], ["Ta", "2c", "1/3", "2/3", 0.25], ["Nb", "2d", "2/3", "1/3", 0.25], ["O", "12i", 0.0005, 0.3507, 0.1332]], "relaxed_in": "r²SCAN", "starting_structure": "a calculated one from the Alexandria database"}, "ground_state": {"method": "r²SCAN", "program": "dft", "energy_above_hull_meV_per_atom": 99, "magnetic_order": "none"}, "notes_on_the_results": {"notes": ["Without the coupling, the valence edge at Γ has three levels within 71 meV. With it, the second pair of levels there lies 62 meV lower than the first, and the third 79 meV lower. The closest fit to one threefold level has a split-off energy of 23 meV. That doesn't count as a value, since unrelated levels can fit so small an energy by chance.", "Without the coupling, the conduction edge isn't a threefold level that lies clear of the other bands, so it gets no split-off energy.", "The remaining notes are on the crystal's structure and ground state.", "Another structure of this formula, one built by analogy with a form of MnTaNbO₆, in space group P2_12_12, lies 99 meV per atom below the crystal."]}, "run_times": {"this_property": ["r²SCAN+SOC single point with band energies (18 atoms, 48 k-points, with a search for the band edges over many further k-points): 13 s on 16 vCPUs (AMD EPYC)."]}}